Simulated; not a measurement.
{"formula": "Ca2Ni4GaP3", "space_group": "P-4m2", "property": "plasma frequency and Fermi velocity", "method": {"name": "r²SCAN", "program": "The DFT code and BoltzTraP2 26.3.1", "known_error": "In our tests on 28 metals, its plasma frequencies missed the measured ones by 13% in the median and were mostly too high, most of all in the magnets Fe and FeSn, at 1.7 and 2.6 times the measured."}, "notes": ["BoltzTraP2 interpolated the bands from 355 irreducible k-points. The sums over the Fermi surface are at 300 K, without spin–orbit coupling. The plasma frequency is Drude's, unscreened. All electrons are taken to have one mean free path λ, which isn't calculated. Correlations that make electrons heavier are left out."], "structure": {"cell": {"a": 3.912, "c": 9.51}, "sites": [["Ca", "2g", 0, 0.5, 0.2448], ["Ni", "1a", 0, 0, 0], ["Ni", "1b", 0.5, 0.5, 0], ["Ni", "2g", 0, 0.5, 0.6345], ["Ga", "1c", 0.5, 0.5, 0.5], ["P", "1d", 0, 0, 0.5], ["P", "2g", 0, 0.5, 0.8719]], "relaxed_in": "r²SCAN", "starting_structure": "a calculated one from the Alexandria database"}, "values": {"plasma_frequency_eV": 4.53, "rms_fermi_velocity_1e5_m_per_s": 4.45, "resistivity_times_mean_free_path_1e-16_ohm_m2": 11.3, "lowest_plasma_frequency_eV": 4.0, "highest_plasma_frequency_eV": 4.77, "resistivity_times_mean_free_path_along_best_axis_1e-16_ohm_m2": 10.0, "resistivity_times_mean_free_path_along_worst_axis_1e-16_ohm_m2": 15.3}, "ground_state": {"method": "r²SCAN", "program": "dft", "energy_above_hull_meV_per_atom": 42, "magnetic_order": "none"}, "notes_on_the_results": {"notes": ["The plasma frequency is 4.77 eV in the ab plane and 4.00 along c, with a root mean square of 4.53. On their own k-mesh, these sums have 0.57 states per eV and atom at the Fermi level.", "The resistivity times λ is 10.0 × 10⁻¹⁶ Ω m² in the ab plane and 15.3 along c, with a harmonic mean of 11.3."]}, "run_times": {"this_property": ["r²SCAN single point with band energies (10 atoms, 294 k-points, bands at 60 k-points): 22 s on 4 vCPUs (AMD EPYC).", "r²SCAN single point with band energies, 4 runs (10 atoms, 294 k-points): from 12 s (bands at 147 k-points) to 24 s (bands at 320 k-points) on 16 vCPUs (AMD EPYC), summing to 75 s.", "BoltzTraP2, band interpolation and Boltzmann transport, 3 runs (10 atoms): from 4 s (6 bands, 60 irreducible k-points) to 6 s (7 bands, 355 irreducible k-points) on 4 vCPUs (AMD EPYC), summing to 16 s.", "Together these used 23 vCPU-minutes."]}}